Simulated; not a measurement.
{"formula": "Na2Se3", "space_group": "Pnma", "property": "point defect", "of": {"defect": "S on Se's site", "site": ["Se", "4c", 0.2455, 0.25, 0.843]}, "method": {"name": "HSE06 supercell at one k-point, with the atoms held where r²SCAN left them after a search in PBEsol, and corrected for its size", "program": "VASP 6.6.1, with our DFT code for the band gap and the permittivities, and pydefect 0.10.1 for the correction"}, "notes": ["An electron that might trap itself beside it wasn't sought. Only the nearest neighbours are listed, so longer bonds may be left out."], "caution": "Some of these results are doubtful; see the notes after them.", "structure": {"cell": {"a": 14.012, "b": 8.409, "c": 4.204}, "sites": [["Na", "8d", 0.1216, 0.0265, 0.2003], ["Se", "4c", 0.0204, 0.25, 0.647], ["Se", "4c", 0.2455, 0.25, 0.843], ["Se", "4c", 0.3813, 0.25, 0.197]], "relaxed_in": "r²SCAN", "starting_structure": "a guess, made by putting other elements into another crystal's structure, and relaxing or resizing it with learned potentials"}, "values": {"host_band_gap_eV": 1.4, "stable_charges": null, "transition_levels": [{"charges": "0/-2", "above_valence_band_eV": null, "below_conduction_band_eV": null}]}, "ground_state": {"method": "r²SCAN", "program": "our DFT code", "energy_above_hull_meV_per_atom": 0, "magnetic_order": "none"}, "notes_on_the_results": {"notes": ["Charges from +2 to −2 were calculated, in a supercell of 80 atoms whose images lie 11.9 Å apart. There, at one mean-value k-point, away from Γ, VASP relaxed 17 defect structures with PBEsol, and then, with r²SCAN, the best at each charge that the defect held. A relaxation stops, often at its first step in the second functional, once it is predicted to gain under 4 meV more in the first or 8 meV in the second, and that gain is counted. One that runs out of steps may have up to 50 meV left. The size correction (after Kumagai and Oba) uses a static permittivity of 6.0 to 18.8 by axis. Of three sites it is on the one that is lowest at a charge of 0, by 0.02 and 0.12 eV in PBEsol. Its other charges were started only there, and on another site its levels may differ.", "VASP then ran HSE06 on three of the defect's structures and on the perfect cell, with the atoms held. Those are the states that were stable in r²SCAN or might become so, and the hybrid hasn't tested any other charge. The valence-band top is the perfect cell's highest level, moved by r²SCAN's step from its k-point to the true top, and the gap of 1.4 eV is HSE06's by our DFT code.", "The study in r²SCAN has these doubts. At a charge of −2, but for the move of the conduction-band bottom to HSE06's, electrons are bound hardly more deeply than in the perfect crystal, if at all, and may lie on the host. So that charge isn't counted. Whether a charge more negative than 0 is stable isn't known, since that turns on an energy that this method can't give. The hybrid ran only on its structures, so a level beside a charge of −2 isn't settled here either.", "As the Fermi level rises through the gap, the defect's charge seems to go from 0 to −2. (0/−2) isn't settled, and came out 1.37 eV above the valence-band top and 0.03 eV below the conduction-band bottom. It takes more than one electron at once, but there the charge −1 lies 0.07 eV higher, so near that a negative U isn't shown. No positive state was found to be stable in the gap.", "Counting from the valence-band top, the study from r²SCAN's energies, in the same gap, has (0/−2) at 1.24 eV. Not all of that study's levels are settled.", "At a charge of 0, it has 1 Se at 2.25 Å, where Se had 1 Se at 2.42 Å. At a charge of −2, it has 1 Se at 2.23 Å, where Se had 1 Se at 2.42 Å, and lies 0.4 Å off the site.", "That near the conduction-band bottom, and at so high a charge, (0/−2) may not lie in the gap at all, given the error of the correction for the cell's size.", "The remaining notes are on the crystal's structure and ground state.", "Learned potentials relaxed some other structures of this formula and put them higher, and DFT didn't calculate them, so one may still be lower.", "At its size, the gap in r²SCAN is typically 20 to 40% too narrow, by our tests, and can be under half the real one."], "on_the_method": {"known_error": "This sort of defect wasn't checked systematically, but donors' levels deeper than 0.1 eV were 0.3 eV from measured ones on average, and anion vacancies' 0.5 eV."}}, "run_times": {"this_property": ["Our DFT code, r²SCAN single point (20 atoms, 30 k-points): 29 s on 4 vCPUs (Intel Xeon).", "Our DFT code, HSE06 single point with band energies (20 atoms, 32 k-points, bands at 2 k-points): 2.7 min on 32 vCPUs (Intel Xeon).", "Our DFT code, r²SCAN single point with band energies (20 atoms, 42 k-points, bands at 4 k-points): 45 s on 4 vCPUs (Intel Xeon).", "Our DFT code, r²SCAN DFPT Γ-point phonons, permittivity and Born charges with their ground state (20 atoms, 48 k-points, further k-points of its own for the field's response): 3.3 min on 16 vCPUs (Intel Xeon).", "Our DFT code, r²SCAN DFPT Γ-point phonons with their ground state (20 atoms, 180 k-points): 4.6 min on 16 vCPUs (Intel Xeon).", "pydefect, finite-size charge corrections, 18 runs: 2 to 5 s each on 4 vCPUs (AMD EPYC), summing to 57 s.", "Its runs, timed or not, include those on the perfect crystal, and the semilocal search for the defect's structures."]}}